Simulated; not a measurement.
{"formula": "Sr2SnS5", "space_group": "P2_12_12", "property": "refractive index and optical absorption", "method": {"name": "r²SCAN by independent particles, moved to HSE06's gap, without excitons, local fields, phonons or spin–orbit coupling", "program": "dft", "known_error": "In our tests on 54 crystals with direct gaps over 1.2 eV, it missed the refractive index measured below the gap by 3% on average, while Abbe numbers were about a quarter too high, and absorption near the edge was often only half the measured."}, "notes": ["The onsets share the error of HSE06's gap. In our tests on 150 semiconductors to which it gave 1 to 4 eV, HSE06 missed the measured gap by 0.3 eV on average, and was up to about 1 eV too narrow in ionic ones.", "The remaining notes are on the crystal's structure and ground state.", "The gap in r²SCAN is typically 20 to 30% too narrow, by our tests."], "caution": "The crystal's structure or ground state is in some doubt; see the notes after the results.", "values": {"refractive_index_at_long_wavelengths": 2.39, "electronic_permittivity": 5.7, "refractive_index_at_589_nm": 2.55, "refractive_index_at_589_nm_by_polarisation": {"along a": 2.56, "along b": 2.59, "along c": 2.49}, "birefringence_at_long_wavelengths": 0.076, "birefringence_at_589_nm": 0.098, "abbe_number": null, "onset_of_direct_absorption_at_1_per_μm_eV": 2.7, "onset_above_band_gap_eV": 0.44, "onset_of_direct_absorption_at_10_per_μm_eV": 3.15, "direct_absorption_at_589_nm_per_μm": 0, "efficiency_of_an_ideal_solar_cell_0.5_μm_thick_by_direct_absorption_percent": 8.3}, "structure": {"cell": {"a": 11.652, "b": 15.9, "c": 8.354}, "sites": [["Sr", "4c", 0.1143, 0.1775, 0.2452], ["Sr", "4c", 0.1193, 0.1787, 0.7462], ["Sr", "4c", 0.2449, 0.4299, 0.2539], ["Sr", "4c", 0.2499, 0.4273, 0.7546], ["Sn", "4c", 0.0542, 0.6066, 0.9884], ["Sn", "4c", 0.0895, 0.6708, 0.5103], ["S", "2a", 0, 0, 0.1324], ["S", "2a", 0, 0, 0.6419], ["S", "2b", 0, 0.5, 0.2077], ["S", "2b", 0, 0.5, 0.7776], ["S", "4c", 0.0543, 0.8983, 0.9954], ["S", "4c", 0.0558, 0.8996, 0.5007], ["S", "4c", 0.1182, 0.325, 0.5022], ["S", "4c", 0.1247, 0.733, 0.773], ["S", "4c", 0.1277, 0.3187, 0.0033], ["S", "4c", 0.1313, 0.7461, 0.2686], ["S", "4c", 0.2446, 0.0727, 0.9908], ["S", "4c", 0.2431, 0.5697, 0.5092]], "relaxed_in": "r²SCAN", "starting_structure": "a guess, made by putting other elements into another crystal's structure, and relaxing or resizing it with learned potentials"}, "ground_state": {"method": "r²SCAN", "program": "dft", "energy_above_hull_meV_per_atom": 0, "magnetic_order": "none"}, "notes_on_the_results": {"notes": ["Every transition is moved up by 0.62 eV, which makes the least direct gap 2.27 eV, as in HSE06. That is also its band gap.", "The transition across r²SCAN's least direct gap, at Γ, is weak: its Kane energy 2|p|²/m is 0.04 eV, as a mean over polarisations (0.12 along a, 0.00 along b and 0.00 along c). The first transition at that point whose mean Kane energy is 1 eV or more lies 0.44 eV higher.", "Direct absorption that is under 1 per μm, but can still matter in a thick piece, begins at the least direct gap of 2.27 eV.", "The polarisations' onsets lie close together: their spread, from where one reaches 1 per μm to where all do, is 0.05 eV.", "Up to 9 eV, the mean ε₂, smoothed by 0.1 eV, has a peak of 8.9 at 7.1 eV.", "The mean index rises by 0.1758 from 656 to 486 nm, for an Abbe number of 8.8, which doesn't count, since the crystal absorbs at or near those wavelengths.", "Sunlight (AM1.5G) offers 9.5 mA/cm² above the band gap of 2.27 eV, of which a film 500 nm thick on a mirror, with no reflection at its front, absorbs 4.6. With only the radiative loss of a perfect absorber with that gap, a film's efficiency would be 8.3%.", "The remaining notes are on the crystal's structure and ground state.", "Learned potentials relaxed some other structures of this formula and put them higher, and DFT didn't calculate them, so one may still be lower."]}, "run_times": {"this_property": ["HSE06 single point with band energies (64 atoms, 4 k-points, bands at 7 k-points): 3.2 min on 32 vCPUs (Intel Xeon).", "r²SCAN single point with independent-particle optics (64 atoms, 12 k-points, 6-point k-mesh for the optics, 618 bands, k·p interpolation between the k-points): 2.7 min on 16 vCPUs (AMD EPYC).", "r²SCAN single point with independent-particle optics (64 atoms, 12 k-points, 1 k-point for the optics, 188 empty bands): 95 s on 16 vCPUs (AMD EPYC).", "Together these used 2.8 vCPU-hours."]}}